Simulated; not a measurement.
{"formula": "Ag4SbTe2", "space_group": "C2", "property": "plasma frequency and Fermi velocity", "method": {"name": "r²SCAN+rVV10", "program": "The DFT code and BoltzTraP2 26.3.1", "known_error": "In our tests on 28 metals, its plasma frequencies missed the measured ones by 13% in the median and were mostly too high, most of all in the magnets Fe and FeSn, at 1.7 and 2.6 times the measured."}, "notes": ["BoltzTraP2 interpolated the bands from 882 irreducible k-points. The sums over the Fermi surface are at 300 K, without spin–orbit coupling. The plasma frequency is Drude's, unscreened. All electrons are taken to have one mean free path λ, which isn't calculated. Correlations that make electrons heavier are left out.", "The remaining notes are on the crystal's structure and ground state.", "r²SCAN+rVV10 puts Cu's and Ag's filled d levels too high, so such a compound's gap is typically 0.6 to 1.1 eV too narrow, and can close."], "values": {"plasma_frequency_eV": 2.11, "rms_fermi_velocity_1e5_m_per_s": 3.91, "resistivity_times_mean_free_path_1e-16_ohm_m2": 45.4, "lowest_plasma_frequency_eV": 1.6, "highest_plasma_frequency_eV": 2.48, "resistivity_times_mean_free_path_along_best_axis_1e-16_ohm_m2": 34.1, "resistivity_times_mean_free_path_along_worst_axis_1e-16_ohm_m2": 75.7}, "structure": {"cell": {"a": 13.568, "b": 8.739, "c": 5.855, "beta": 102.95}, "sites": [["Ag", "2a", 0, 0, 0], ["Ag", "2b", 0, 0.01, 0.5], ["Ag", "4c", 0.0761, 0.5135, 0.3536], ["Ag", "4c", 0.2178, 0.3225, 0.2029], ["Ag", "4c", 0.2349, 0.696, 0.2031], ["Sb", "4c", 0.0563, 0.2722, 0.8144], ["Te", "4c", 0.0746, 0.7428, 0.8199], ["Te", "4c", 0.2167, 0.0105, 0.4065]], "relaxed_in": "r²SCAN+rVV10", "starting_structure": "a calculated one from the Alexandria database"}, "ground_state": {"method": "r²SCAN+rVV10", "program": "dft", "energy_above_hull_meV_per_atom": 115, "magnetic_order": "none"}, "notes_on_the_results": {"notes": ["The plasma frequency is 2.48 eV at 24° from c, 2.16 along b and 1.60 at 12° from [101], with a root mean square of 2.11. On their own k-mesh, these sums have 0.27 states per eV and atom at the Fermi level.", "The resistivity times λ is 34.1 × 10⁻¹⁶ Ω m² at 24° from c, 42.4 along b and 75.7 at 12° from [101], with a harmonic mean of 45.4.", "The remaining notes are on the crystal's structure and ground state.", "The crystal's relaxation began in space group P1 with 14 atoms in the primitive cell, and ended within 0.03 Å of the higher symmetry of space group C2."]}, "run_times": {"this_property": ["r²SCAN+rVV10 single point with band energies, 5 runs (14 atoms, 150 k-points): from 45 s (bands at 122 k-points) to 3.8 min (bands at 882 k-points) on 16 vCPUs, summing to 7.5 min.", "BoltzTraP2, band interpolation and Boltzmann transport, 3 runs (14 atoms, 5 bands): from 3 s (122 irreducible k-points) to 7 s (882 irreducible k-points) on 4 vCPUs (AMD EPYC), summing to 13 s.", "Together these used 2.0 vCPU-hours."]}}